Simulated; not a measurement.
{"formula": "GeO2", "space_group": "P4_2/mnm", "property": "point defect", "of": {"defect": "Mn on Ge's site"}, "method": {"name": "r²SCAN supercell at one k-point, searched from several starting structures in PBEsol, relaxed in VASP, given its energies by single points in our DFT code, corrected for its size, and set against HSE06's band edges, with VASP's changes of energy in a larger supercell of 234 atoms", "program": "VASP 6.6.1 for the supercells' structures, with our DFT code for their energies, our DFT code for the band edges and the permittivity, and pydefect 0.10.1 for the correction", "known_error": "Twenty-nine levels of Ti to Cu, nearly all in tetrahedral semiconductors, were 0.2 eV from measured ones on average, but both in gaps of over 3.5 eV were 0.8 too high; formation energies were 0.5 eV off for Schottky and Frenkel pairs, nearly all in halides, and a like calculation of neutral oxygen vacancies was 0.8 eV off; those tests had no larger supercell. All those tests but the oxygen vacancies' had VASP's energies for the supercells, and not our DFT code's. The cells weren't relaxed again in our DFT code, which would usually change the energies only slightly. A capture's relaxation and emission peak are more sensitive to that."}, "notes": ["Charges from +3 to −1 were calculated, in a supercell of 96 atoms whose images lie 10.5 Å apart. There, at one mean-value k-point, away from Γ, VASP relaxed 27 defect structures with PBEsol, and then, with r²SCAN, the best at each charge that the defect held. A relaxation stops, often at its first step in the second functional, once it is predicted to gain under 4 meV more in the first or 8 meV in the second, and that gain is counted. One that runs out of steps may have up to 50 meV left. The size correction (after Kumagai and Oba) uses a static permittivity of 10.4 to 14.1 by axis.", "Where Mn has a partly filled d or f shell, its levels are less sure, since r²SCAN misplaces such a shell.", "The remaining notes are on the crystal's structure and ground state.", "The gap in r²SCAN is typically 20 to 30% too narrow, by our tests."], "caution": "Some of these results are doubtful; see the notes after them.", "structure": {"cell": {"a": 4.411, "c": 2.87}, "sites": [["Ge", "2a", 0, 0, 0], ["O", "4f", 0.306, 0.306, 0]], "relaxed_in": "r²SCAN", "starting_structure": "a measured one from the Crystallography Open Database"}, "values": {"host_band_gap_eV": 3.73, "stable_charges": [0, -1], "transition_levels": [{"charges": "0/-1", "above_valence_band_eV": 3.16, "below_conduction_band_eV": 0.58}], "formation_energy_with_fermi_level_at_valence_band_top_eV": {"+1": 1.02, "0": 0.05, "-1": 3.21}, "formation_energy_with_fermi_level_in_mid_gap_eV": 0.05, "growth_for_these_energies": {"favours_the_defect": "most", "chemical_potentials_from_elements_at_0_K_eV": {"Mn": -3.83, "Ge": -3.25}, "in_equilibrium_with": ["solid MnO₂ from the Materials Project"]}, "unpaired_electrons": {"0": 3, "-1": 4}, "capture_of_a_carrier": {"charge_before": -1, "captures": "hole", "zero_phonon_line_eV": 3.16, "relaxation_energy_eV": 0.95, "mean_phonon_energy_meV": 88, "huang_rhys_factor": null, "classical_barrier_to_nonradiative_capture_eV": null, "emission_peak_if_radiative_eV": 2.21, "emission_width_at_300_K_eV": 0.7}}, "ground_state": {"method": "r²SCAN", "program": "our DFT code", "energy_above_hull_meV_per_atom": 0, "magnetic_order": "none"}, "notes_on_the_results": {"notes": ["Aligned by the mean electrostatic potential, HSE06's valence-band top lies 0.93 eV below r²SCAN's, and its conduction-band bottom 0.32 eV above r²SCAN's, whose gap is 2.48 eV with the supercell's settings. Unless it is said below, a deep level stays put while those edges move, so its depth changes by that edge's shift.", "The formation energies and levels are from single points in our DFT code with r²SCAN, at the same k-point, on the structures that VASP relaxed: the perfect cell's and the defect's at charges of +1, 0 and −1. The elements' energies are our DFT code's too, as the chemical potentials are. The structures, the spins, the orbitals that decide which states count, the changes in the larger supercell and the relaxation that follows a capture are VASP's. So are r²SCAN's own gap and band edges above.", "With r²SCAN, VASP also relaxed the states that are stable or nearly so in a larger supercell, of 234 atoms whose images lie 13.5 Å apart, and corrected them likewise. That changed their energies by −0.02 eV at 0 and −0.02 eV at −1. The results include those changes, while the structures, the relaxation that follows a capture and any other state's energy are the first cell's. Counting from the valence-band top, the first cell alone gave (0/−1) at 3.16 eV.", "At a charge of 0, with three unpaired electrons and 95% of the atoms' spin on one Mn, it has 6 O at 1.89 Å, where Ge had 6 O at 1.88 to 1.91 Å. At a charge of −1, with four unpaired electrons and 94% of the atoms' spin on one Mn, it has 6 O at 1.91 to 2.01 Å, where Ge had 6 O at 1.88 to 1.91 Å.", "At a charge of −1 the defect can capture a hole from the valence-band top, which frees 3.16 eV. The atoms then move, by 1.0 amu^½ Å in mass-weighted distance, and give 0.95 eV to phonons, so the emission peaks at 2.21 eV. Of that relaxation, 0.33 eV is the correction for the cell's size, mostly for the ions' polarisation beyond it. The motion and its forces are only those within the cell. By the forces that set off that motion, the phonons' mean energy is 88 meV. That makes the band 0.68 eV wide at half its height in the cold, and 0.70 eV at 300 K. The classical barrier to capture and the Huang–Rhys factor are too sensitive to the small forces that were left on the initial structure to be given. Any error in HSE06's gap passes into these energies. Stiff modes rule the phonons' mean energy, so a Huang–Rhys factor made from it would be a lower bound. This isn't the light of a transition within Mn's own d or f shells, which wasn't calculated. In our tests in GaN, this method's emission peaks were 0.15 to 0.9 eV too low.", "O₂ is taken as no richer than at 1000 K and 1 bar, and all else is at 0 K. With the Fermi level less than 0.53 eV below the conduction-band bottom its energy is below zero, so it would form until it had pushed the Fermi level back.", "Only the nearest neighbours are listed, so longer bonds may be left out. HSE06 often makes so wide a gap too narrow, by a few tenths of an eV or, in the widest, by over 2 eV, so levels may lie further from one edge or both than is given, and one just inside the true gap may be missed. The edges' error also passes into the formation energies of charged states, and of those with a shallow or localised carrier."]}, "run_times": {"this_property": ["Our DFT code, r²SCAN single point, 5 runs: from 4 s (6 atoms, 160 k-points) to 61 s (96 atoms, 1 k-point, spin-polarised, charged cell) on 4 vCPUs, summing to 3.0 min.", "Our DFT code, HSE06 single point (6 atoms, 200 k-points): 10 s on 16 vCPUs (AMD EPYC).", "Our DFT code, r²SCAN single point with band energies (6 atoms, 490 k-points, bands at 4 k-points): 6 s on 4 vCPUs (AMD EPYC).", "Our DFT code, r²SCAN DFPT Γ-point phonons, permittivity and Born charges with their ground state (6 atoms, 250 k-points, 250-point k-mesh for the density and further k-points of its own for the field's response): 24 s on 4 vCPUs (AMD EPYC).", "pydefect, finite-size charge corrections, 28 runs: 1 to 3 s each on 4 vCPUs, summing to 65 s.", "Its runs, timed or not, include those on the perfect crystal, and any on an element, but not those behind its hull of competing phases."]}}